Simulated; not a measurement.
{"formula": "Cs2RbPO4", "space_group": "Imm2", "property": "band gap", "method": {"name": "HSE06, without phonons or spin–orbit coupling, but for the values that name the coupling", "program": "dft", "known_error": "In our tests on crystals other than halides to which it gave 4 to 6 eV, HSE06 missed 14 measured band gaps by 0.4 eV on average, nearly always too narrow, and 28 edges of absorption by as much, either way."}, "structure": {"cell": {"a": 6.271, "b": 8.401, "c": 6.584}, "sites": [["Cs", "4d", 0, 0.2434, 0], ["Rb", "2a", 0, 0, 0.4817], ["P", "2b", 0, 0.5, 0.5595], ["O", "4c", 0.299, 0, 0.1977], ["O", "4d", 0, 0.3474, 0.4268]], "relaxed_in": "r²SCAN", "starting_structure": "a calculated one from the Open Quantum Materials Database"}, "values": {"band_gap_eV": 4.75, "gap_type": "direct", "valence_top_at": "Γ", "conduction_bottom_at": "Γ", "least_direct_gap_eV": 4.75, "band_gap_with_spin_orbit_eV": 4.75}, "ground_state": {"method": "r²SCAN", "program": "dft", "energy_above_hull_meV_per_atom": 37, "band_gap_eV": 3.83, "magnetic_order": "none"}, "notes_on_the_results": {"notes": ["Spin–orbit coupling doesn't change the gap in r²SCAN on this structure, and so is taken not to change HSE06's."]}, "run_times": {"this_property": ["HSE06 single point with band energies (8 atoms, 3×3×3 k-mesh, bands at 5 k-points): 12 s on 16 vCPUs (Intel Xeon).", "r²SCAN+SOC single point with band energies (8 atoms, 4×4×4 k-mesh, with a search for the band edges over many further k-points): 37 s on 16 vCPUs (Intel Xeon).", "Together these used 13 vCPU-minutes.", "Of these, the runs added for a study of the band edges with spin–orbit coupling (methods run: r²SCAN+SOC) used 9.9 vCPU-minutes.", "A calculation may also rest on runs that weren't added for it."]}}